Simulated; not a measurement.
{"formula": "Ac2NTeF", "space_group": "I-4m2", "property": "band gap", "method": {"name": "HSE06, without phonons or spin–orbit coupling, but for the values that name the coupling", "program": "dft", "known_error": "In our tests on 150 semiconductors to which it gave 1 to 4 eV, HSE06 missed the measured gap by 0.3 eV on average, and was up to about 1 eV too narrow in ionic ones."}, "notes": ["The change that spin–orbit coupling makes to the gap is from HSE06 made self-consistent with it.", "Coordinates of k are in the reciprocal axes of the conventional cell."], "structure": {"cell": {"a": 4.244, "c": 13.739}, "sites": [["Ac", "4e", 0, 0, 0.3474], ["N", "2c", 0, 0.5, 0.25], ["Te", "2a", 0, 0, 0], ["F", "2d", 0, 0.5, 0.75]], "relaxed_in": "r²SCAN+rVV10", "starting_structure": "a calculated one from the Alexandria database"}, "values": {"band_gap_eV": 2.35, "gap_type": "indirect", "valence_top_at": "zone-boundary point k = (0.5, 0.5, 0)", "conduction_bottom_at": "zone-boundary point k = (0, 0, 1)", "least_direct_gap_eV": 2.76, "least_direct_gap_at": "zone-boundary point k = (0, 0, 1)", "band_gap_with_spin_orbit_eV": 2.37, "least_direct_gap_with_spin_orbit_eV": 2.41}, "ground_state": {"method": "r²SCAN+rVV10", "program": "dft", "energy_above_hull_meV_per_atom": 0, "band_gap_eV": 1.83, "band_gap_with_spin_orbit_eV": 1.85, "magnetic_order": "none"}, "run_times": {"this_property": ["HSE06 single point with band energies (5 atoms, 72 k-points, bands at 1 k-point): 15 s on 16 vCPUs (Intel Xeon).", "HSE06 single point (5 atoms, 32 k-points): 12 s on 16 vCPUs (Intel Xeon).", "HSE06+SOC single point (5 atoms, 32 k-points): 1.9 min on 16 vCPUs (Intel Xeon).", "Together these used 37 vCPU-minutes."]}}